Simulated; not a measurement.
{"formula": "FeRh4ZnAl2", "space_group": "P4/mmm", "property": "relaxed structure and formation energy", "method": {"name": "r²SCAN", "program": "dft", "known_error": "On magnetic metals in our tests, it missed measured formation enthalpies by 0.08 eV per atom and volumes by 2% on average. Its competing phases and elements may have used any of our builds. Put on one zero, their energies agreed within 0.13 meV per atom in nine of ten, but about one magnetic run in fifty ended in another state."}, "notes": ["A learned potential took the relaxation's first steps, and DFT finished it. No distortion of lower symmetry was looked for, except any that an order of spins or orbitals brings, so the crystal may be unstable against one.", "The hull is built from a list of measured and predicted phases of these elements, in the same method. Most of those were relaxed by a learned potential and then loosely by DFT, which in a few left the potential's cell as it was.", "In our tests the cohesive energies of 22 transition metals missed by 0.4 eV per atom on average, and a compound carries its elements' errors in proportion.", "The states at the Fermi level are averaged over about 0.1 eV.", "A label such as Al1 counts that element's sites, in the structure's order.", "Our list of phases has no other structure of this formula, so none was compared.", "r²SCAN puts the magnetic metals Cr, Fe and Co too low in energy beside many of their compounds, so one that has been made can seem unstable, most of all where that element is among its competing phases. In our tests, the formation energies of CoSb, Co₂P, Zr₂Co, HfCo₂, FeGe, FeSi and Cr₃Si lay about 0.1 to 0.2 eV per atom above measured ones, but those of Pt's alloys with Cr or Fe (CrPt₃, FePt, FePt₃ and Fe₃Pt) lay about as far below.", "r²SCAN can give a metal moments that are too large, or that the real one lacks, and can choose the wrong order."], "values": {"formation_energy_eV_per_atom": -0.804, "energy_above_hull_meV_per_atom": 13, "cohesive_energy_eV_per_atom": 5.19, "band_gap_eV": 0.0, "states_at_fermi_level_per_eV_per_atom": 0.16, "unenhanced_sommerfeld_coefficient_mJ_per_K2_per_mol_of_atoms": 0.37, "density_g_per_cm3": 9.2, "volume_Å3_per_atom": 13.24, "magnetic_order": "ferromagnetic", "kind_of_order_is_decided_in_this_method": true, "net_moment_μB_per_formula_unit": 4.54, "dimensions_of_bonding": 3, "is_polar": false, "nearest_neighbours_Å": {"Fe–Rh": 2.57, "Rh–Al": 2.57, "Rh–Zn": 2.59}, "neighbours": {"Fe": "8 Rh at 2.57 Å and 6 Al at 2.98 Å", "Rh": "2 Fe at 2.57 Å, 4 Al (2 at 2.57 and 2 at 2.59 Å), 2 Zn at 2.59 Å and 6 Rh (1 at 2.96, 4 at 2.98 and 1 at 3.01 Å)", "Zn": "8 Rh at 2.59 Å and 6 Al at 2.98 Å", "Al1": "8 Rh at 2.59 Å, 4 Zn at 2.98 Å and 2 Fe at 2.98 Å", "Al2": "8 Rh at 2.57 Å, 4 Fe at 2.98 Å and 2 Zn at 2.98 Å"}, "lowest_mixture_of_other_formulas": [{"formula": "Rh4ZnAl3", "space_group": "I4/mmm", "share_of_atoms": 0.5, "formation_energy_eV_per_atom": -1.037, "structure_is_by_analogy": true}, {"formula": "Fe2Rh4ZnAl", "space_group": "P4/mmm", "share_of_atoms": 0.5, "formation_energy_eV_per_atom": -0.598, "structure_is_from": "OQMD"}], "energy_above_that_mixture_meV_per_atom": 13}, "structure": {"cell": {"a": 4.214, "c": 5.965}, "sites": [["Fe", "1a", 0, 0, 0], ["Rh", "4i", 0, 0.5, 0.2481], ["Zn", "1d", 0.5, 0.5, 0.5], ["Al", "1b", 0, 0, 0.5], ["Al", "1c", 0.5, 0.5, 0]], "relaxed_in": "r²SCAN", "before_relaxation": {"source": "a calculated one from the Open Quantum Materials Database", "space_group": "P4/mmm", "cell": {"a": 4.252, "c": 6.014}, "sites": [["Fe", "1a", 0, 0, 0], ["Rh", "4i", 0, 0.5, 0.2474], ["Zn", "1d", 0.5, 0.5, 0.5], ["Al", "1b", 0, 0, 0.5], ["Al", "1c", 0.5, 0.5, 0]]}}, "notes_on_the_results": {"notes": ["The formation energy is relative to ferromagnetic bcc Fe, fcc Rh, hcp Zn and fcc Al."]}, "run_times": {"relaxation_and_ground_state": ["The learned potential PET-OMat, first guess at the structure, which DFT may not use (8 atoms): 9 s on 4 vCPUs (Intel Xeon).", "r²SCAN single point, 9 runs: from 9 s (8 atoms, 96 k-points, spin-polarised) to 22 s (8 atoms, 810 k-points, spin-polarised) on 4 vCPUs (AMD EPYC), summing to 2.3 min.", "r²SCAN single point, 4 runs (spin-polarised): from 12 s (16 atoms, 250 k-points, light settings) to 13 s (16 atoms, 432 k-points) on 16 vCPUs (AMD EPYC), summing to 51 s.", "r²SCAN relaxation, 2 runs (spin-polarised): 13 s (8 atoms, 392 k-points, 5 steps) and 30 s (16 atoms, 432 k-points, 4 steps) on 16 vCPUs (AMD EPYC).", "r²SCAN single point (8 atoms, 400 k-points, spin-polarised, light settings): 26 s on 4 vCPUs (AMD EPYC).", "r²SCAN single point with band energies (8 atoms, 810 k-points, bands at 207 k-points, spin-polarised): 19 s on 16 vCPUs (AMD EPYC).", "Together these used 42 vCPU-minutes."]}}